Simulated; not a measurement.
{"formula": "Y3Ag3Ga8", "space_group": "Immm", "property": "Seebeck coefficient against doping and temperature", "of": {"carriers": "electrons"}, "method": {"name": "Boltzmann equation at a constant relaxation time, on r²SCAN's bands with spin–orbit coupling", "program": "The DFT code and BoltzTraP2 26.3.1", "known_error": "In our tests on six undoped semimetals at 300 K, it had the wrong sign in four, and missed the measured coefficients by 9 to 177 μV/K. In later tests with the DFT code on ScAs and WSi₂, whose bands overlap by over 1 eV, it had the right signs, and missed their small coefficients by up to 7 μV/K. Our only test on a doped crystal whose bands overlap by over 0.1 eV in r²SCAN was Cu₃SbSe₄, which is really a semiconductor, and there it missed measured coefficients by up to 340 μV/K."}, "notes": ["Each mass is that of one parabolic band with as many electrons and the same conductivity or Seebeck coefficient. Those are of the electrons alone, and count the undoped crystal's own among them.", "The values without an axis are for grains of all orientations side by side.", "While one sign of carrier conducts, the coefficient depends on how the relaxation time changes with energy, and not on its length. The second set of values has scattering in proportion to the density of states, which in doped crystals missed measurements by more, nearly always falling short, and sometimes had the wrong sign. Among undoped semimetals it had the measured sign in CoSi, NbP, NbAs, TaAs and ScAs, but on r²SCAN's bands not in Fe₂VAl.", "Doping only moves the Fermi level in the static crystal's bands, which is crude at 10²¹ per cm³. Phonon drag and polarons are left out, and whether the crystal can be so doped or so heated isn't calculated."], "caution": "Some of these results are doubtful; see the notes after them.", "values": {"seebeck_coefficient_microvolt_per_K": null}, "structure": {"cell": {"a": 4.278, "b": 9.511, "c": 12.927}, "sites": [["Y", "2a", 0, 0, 0], ["Y", "4i", 0, 0, 0.3011], ["Ag", "2d", 0.5, 0, 0.5], ["Ag", "4h", 0, 0.1977, 0.5], ["Ga", "8l", 0, 0.2808, 0.143], ["Ga", "8l", 0, 0.3692, 0.3407]], "relaxed_in": "r²SCAN", "starting_structure": "a calculated one from the Materials Project"}, "ground_state": {"method": "r²SCAN", "program": "dft", "energy_above_hull_meV_per_atom": 1, "magnetic_order": "none"}, "notes_on_the_results": {"notes": ["The interpolation misses further points by about 16 meV, which is more than our check allows. So the figures are only a guide, and aren't counted as this crystal's values.", "The undoped crystal's own electrons and holes change the coefficient by 10 μV/K or more up to 10²¹ per cm³ at 300 K, up to 10²¹ at 600 K and up to 10²¹ at 900 K, and the second set's often at heavier doping and lower temperature too. Those values hang on the overlap, and on giving electrons and holes the same relaxation time. r²SCAN can close a real gap.", "The bands have an overlap of 0.92 eV, against an overlap of 0.78 eV without spin–orbit coupling. A narrow gap or an overlap can change much with the method, and these results with it.", "Within 0.3 eV of their bottom, the conduction bands have minima at a point near k = (0.23, 0.04, 1) (2 valleys), at the zone-boundary point k = (0.5, 0.5, 0.5) (2 valleys, 0.12 eV higher) and at a point near k = (0.31, 0, 0.08) (4 valleys, 0.28 eV higher). Here k is in the reciprocal axes of the conventional cell. Valleys with a barrier of under 15 meV between them count as one.", "BoltzTraP2 interpolated the bands from 710 k-points that symmetry leaves distinct, and misses further points in and around the overlap by about 16 meV.", "If the real crystal has a gap, even HSE06 may leave it too narrow or closed, since the structure was relaxed without one, which can move the bonds that set it.", "The undoped values hang on the overlap, and the coefficient above all on the assumption that electrons and holes have the same relaxation time. At 300, 600 and 900 K the two sets disagree even in its sign, so the bands alone don't settle it.", "The highest power factor is sought among the dopings of 10¹⁷ to 10²¹ per cm³ that give the coefficient the carriers' own sign, and leave the Fermi level within 0.5 eV of the overlap. At 300, 600 and 900 K its coefficient is under 100 μV/K in size, so the carriers' own conduction of heat would leave a poor thermoelectric."]}, "run_times": {"this_property": ["r²SCAN+SOC single point with band energies, 6 runs (14 atoms, 288 k-points): from 36 s (bands at 30 k-points) to 95 s (bands at 194 k-points) on 16 vCPUs (AMD EPYC), summing to 8.0 min.", "BoltzTraP2, band interpolation and Boltzmann transport (14 atoms, 13 bands, 710 irreducible k-points): 22 s on 4 vCPUs (AMD EPYC).", "BoltzTraP2, band interpolation and search for valleys (14 atoms, 13 bands, 710 irreducible k-points): 15 s on 4 vCPUs (AMD EPYC).", "Together these used 2.2 vCPU-hours."]}}